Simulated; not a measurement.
{"formula": "Ac2(CN2)Se2", "space_group": "C2/m", "property": "orbital make-up of the electronic states", "method": {"name": "r²SCAN, with Löwdin's projections of the states", "program": "our DFT code", "known_error": "In our tests on 61 crystals, our DFT code and VASP agreed within 0.05 eV on a centre and 1 point on a share nine times in ten, but another choice of orbitals often changes a share by 10 to 60% of itself, and typically moves a centre by 0.1 eV, or by 0.3 for an early metal's d and 0.7 for a metal's p."}, "notes": ["Our DFT code projects the states on free atoms' orbitals, made orthogonal by Löwdin's method, and our own script averages over energy, so counts and shares are approximate.", "A shell's centre is the mean energy of the middle 80% of its filled states, over all its element's atoms, and its marks are the means around their 10% and 90% points. Its count includes its share of the bonds, so a formally empty shell has one too.", "What a shell has below the lowest energy that is counted, as in the 2s bands of N, O and F, is left out, so its count can be short.", "Energies are from the valence-band top, and states are counted down to −12 eV. A shell may have gaps between its marks, so its centre is a mean and needn't be a level. Weight in a distant band can pull a mark far out, and the centre too.", "The shares of the highest filled and the lowest empty state are means over any states that are degenerate with them. Those within 0.3 eV can differ, since a flatter band nearby can outweigh that state.", "The rest of the states lies in shells that aren't named, such as most elements' outer s, or in no orbital, as between the atoms. Most metals' empty p shells aren't projected on, so their neighbours' counts and shares take in part of that weight.", "The d shell of Ac is wide enough to take in part of the neighbours' states, so its weight in the filled states can be too high.", "The f shell of Ac is empty in the free atom, so its count is mixed in from other states, and its weight in the filled states depends much on the projection.", "r²SCAN puts the empty f levels of Ac too low, so their share of the lowest empty states can be too high.", "These states are calculated without spin–orbit coupling, which would split Se 4p.", "The remaining notes are on the crystal's structure and ground state.", "The gap in r²SCAN is typically 20 to 30% too narrow, by our tests."], "values": {"filled_shells": {"Ac 6d": {"electrons_per_atom": 1.5, "centre_eV": -2.68, "lower_mark_eV": -9.3, "upper_mark_eV": -0.6}, "Ac 5f": {"electrons_per_atom": 0.4, "centre_eV": -2.21, "lower_mark_eV": -9.0, "upper_mark_eV": -0.3}, "C 2p": {"electrons_per_atom": 1.9, "centre_eV": -5.27, "lower_mark_eV": -5.4, "upper_mark_eV": -4.9}, "N 2p": {"electrons_per_atom": 3.8, "centre_eV": -3.62, "lower_mark_eV": -6.0, "upper_mark_eV": -1.0}, "Se 4p": {"electrons_per_atom": 4.5, "centre_eV": -1.0, "lower_mark_eV": -1.9, "upper_mark_eV": -0.3}}, "shares_within_0.3_eV_of_the_valence_band_top_percent": {"Se 4p": 79, "N 2p": 7, "Ac 5f": 6, "Ac 6d": 4, "the rest": 3}, "shares_within_0.3_eV_of_the_conduction_band_bottom_percent": {"Ac 6d": 75, "C 2p": 7, "Ac 5f": 6, "Se 4p": 4, "N 2p": 3, "the rest": 4}, "shares_of_the_highest_filled_state_percent": {"Se 4p": 75, "N 2p": 15, "Ac 6d": 5, "Ac 5f": 2, "the rest": 3}, "shares_of_the_lowest_empty_state_percent": {"Ac 6d": 77, "C 2p": 8, "Ac 5f": 5, "Se 4p": 5, "N 2p": 3, "the rest": 3}}, "structure": {"cell": {"a": 9.997, "b": 4.615, "c": 7.244, "beta": 97.08}, "sites": [["Ac", "4i", 0.3223, 0, 0.2384], ["C", "2a", 0, 0, 0], ["N", "4i", 0.1125, 0, 0.9475], ["Se", "4i", 0.3679, 0, 0.6707]], "relaxed_in": "r²SCAN", "starting_structure": "a calculated one from the Alexandria database"}, "ground_state": {"method": "r²SCAN", "program": "our DFT code", "energy_above_hull_meV_per_atom": 0, "magnetic_order": "none"}, "run_times": {"this_property": ["Our DFT code, r²SCAN single point with density of states (7 atoms, 144 k-points, 1,352-point k-mesh for the density of states): 33 s on 16 vCPUs (Intel Xeon)."]}}